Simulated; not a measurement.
{"film": "amorphous In–La oxide (In:La = 5:1)", "defect": "one H in an oxygen vacancy", "series": "Single H atoms in oxygen vacancies in amorphous In–La oxide (In:La = 5:1), from site to site", "method": "Plane-wave PAW DFT in our DFT code, at the one k-point (¼, ¼, ¼) and at the film's own fixed lattice. r²SCAN found the structures, with the middle of a smooth cutoff at 330 eV in the searches and then at 540 eV. HSE06, DD-PBE0 and HISS are single points at those structures, at 510 eV. DD-PBE0 has 1/ε∞ = 0.245 of exact exchange, by the film's calculated ε∞, and HISS is a double range-separated hybrid. An even number of electrons was relaxed without spin, and then tested for a lower magnetic state in r²SCAN, but in the hybrids only at saddles with a narrow gap. \"HSE06, relaxed\" is no single point, but has each structure converged again in HSE06. At each charge DFT relaxed starting structures about the site, and for a full shell that stayed there a learned potential proposed more. The lowest form at the site was taken, which needn't be the lowest in the cell. Where hops were searched, it then settled, step by step, into any lower minimum that it reaches with its electrons kept, either over less than 0.2 eV or, if that minimum is no hop away, by a way no higher than its lowest hop. Values are for the settled form unless they say otherwise. Only forms with the H on metal were searched, and a hydroxyl beside trapped electrons may lie lower, as one did by 1.1 eV in r²SCAN in a cell of amorphous SnO₂. Further electrons count as the defect's if a metal within 4.2 Å of the H has a good share of them, so their trap may be a new bond beside it. Some starts at −1 moved metals, an O or the H by 1 to 3 Å to make room for one, and how fast such a form arises is unknown. The learned potential followed up only the first round of those starts, and only where that gave a new or lower form. A formation energy has the Fermi level at the conduction edge, counts O from ½O₂ and H from ½H₂ at rest, and has Kumagai and Oba's correction for a charge's images. A level (q/q′) is the Fermi level at which those charges tie. Levels are counted from the same method's conduction edge in the perfect cell, with its atoms at rest, so a negative one is in the gap and a positive one in the band. That edge is at Γ, from a 2×2×2 mesh. Electrons that spread over more than a quarter of the atoms are the band's, and give no value. Atoms' shares and charges, lengths and harmonic wavenumbers are r²SCAN's. A free energy adds the ideal gas and three modes for each atom that comes or goes, and no other change in the film's vibrations or edges. To see whether the glass itself had relaxed, each full shell's form was undone, with any missing O put back in the best of up to 25 holes. A form one hop away wasn't, and may include such a gain. It's the end of one of the lowest few hops, and others may end lower. A metal counts as bonded to O and to H within 2.65 and 2.45 Å for In and 3.2 and 2.9 Å for La. A bond to O is broken or made if it passes that by 0.15 Å on both sides. Coordinates are in Å from the O, the vacant site, the H or the middle of two H.", "film's_making": "The film is modelled by 6 cubic and periodic cells of 150 atoms, with no surface and no hydrogen of their own. They're fully oxidised (In at +3, La at +3), so no cation dopes them, and they have no carriers. A learned potential cooled each from a melt, at 30 K/ps from 1,900 to 700 K, at no pressure. Its cations began mixed at random, and cells so small can't show whether they would separate. r²SCAN relaxed the cells to zero pressure, though a cube keeps a shear stress, mostly of 1 to 2 GPa, and aged them: it put a vacancy (neutral, and +2) or a proton at each O, or a hydride beside each metal atom, relaxed, undid that and relaxed again, and kept forms that were over 0.04 eV lower with no O–O or metal–metal bond. A wider search can still find lower ones. A sputtered or ALD film isn't made so, and its structure may differ.", "known_errors": "A random sample of defects was repeated, across some tens of amorphous oxides of In or Sn with various other cations. At the same structures, 34 r²SCAN levels differed in VASP by 0.03 eV, and 70 formation energies by 0.05 (root mean squares; 2 and 4% of the gap). From each method's conduction edge, 136 levels lay on average 0.53 eV higher in r²SCAN than in the RPA with G₀W₀'s edge, and 0.38 higher in HSE06 (20 and 14% of G₀W₀'s gap). DD-PBE0's and HISS's differed from the RPA's by 2 and 4% of it (root mean squares), though their gaps are 19 and 23% wider. None of those was a one-electron level, or that of a hydroxyl's own search. The following tests are of the same methods in amorphous In–Ga–Zn oxides, and not in this film. At 34 sites r²SCAN's search was repeated with twice the effort and another seed. Of their 60 forms, 49 kept their energy within 0.05 eV. Seven came out lower, by up to 0.4 eV (about 30% of r²SCAN's gap), and four higher, by up to 0.75. Forms in five compositions were relaxed again in cells eight times as large, in r²SCAN at the lower cutoff and with no new search. Some bare vacancies then gave their electrons to the band, and fell by 0.4 to 1.5 eV (30% of r²SCAN's gap or more), so the small cell can hold forms that a film wouldn't. They were all three neutral ones whose filled level lay within 0.3 eV of the conduction edge, three of 13 from there to 0.7, and seven of nine at +1 within 0.6, but none of 13 deeper forms. With electrons kept at the defect, 39 levels moved by 0.05 eV (root mean square; 4% of that gap), and 81 formation energies by 0.06, but 20 others, in which more than five atoms move over 0.5 Å, by 0.18 (15%). Those tests were made before starts that rearrange the film were added at −1. With about twice the starts, that form's energy then stayed within 0.05 eV at 11 of 16 sites, fell at two, by up to 0.7 eV (about half of r²SCAN's gap), and rose at three, by up to 0.5. In cells eight times as large, 20 forms with two electrons trapped beside one H were relaxed again too. Five of the nine whose filled level lay over r²SCAN's conduction edge or within 0.3 eV of it gave them to the band, but none of 11 deeper ones. With their electrons kept, their levels moved by 0.05 eV (root mean square; 3% of r²SCAN's gap).", "lab_check": "Nothing that this method gives for defects in this film has been checked against measurements. Against six measured amorphous oxides with Sn or Mg, HSE06's gaps were on average 31% too narrow, and HISS's and DD-PBE0's 12 and 15% off (root mean squares). What follows is of the same method in oxides of In, Ga and Zn alone. We found no measured thermodynamic level or formation energy of this defect in an amorphous film, so those and their trends with composition are unchecked. In crystalline ZnO, r²SCAN makes H on an O site a shallow donor, as is observed. Five of hydrogen's harmonic wavenumbers in crystalline ZnO and In₂O₃ were 5.3% from measured ones in r²SCAN (root mean square, with the stretches' anharmonicity taken out), which just misses our bar of 5%. This defect's two were 8% low and 5% high. HSE06's gap of amorphous InGaZnO₄ is 21% under measured ones, and DD-PBE0's and HISS's are 8 to 9% over.", "cell": {"atoms": "In50 La10 O90", "side_Å": 12.8, "film's_density_g/cm³": 6.82}, "site": "cell 1, site 89 (In4), an O that was chosen at random, apart from its cell's others", "that_O_in_the_perfect_film": {"its_metals_(and_how_many_O_each_has)": "In at 2.05 Å (5 O), In at 2.11 Å (6 O), In at 2.13 Å (5 O), In at 2.27 Å (6 O)", "Bader_charge_e": -1.31, "electron's_potential_energy_over_the_mean_at_O_eV": -0.1, "atoms_within_3.5_Å_xyz": "O 0.00 0.00 0.00; In -0.27 2.02 0.20; In 1.03 -1.81 -0.33; In -1.83 -0.74 -0.79; In -0.25 -0.61 2.18; O -2.23 -0.50 1.44; O 0.26 1.61 2.18; O -0.47 -1.77 -2.02; O -0.72 -2.59 0.89; O 1.65 -1.70 1.88; O 2.89 -0.86 -0.53; O 1.80 2.60 -0.09; O -2.63 0.94 -1.73; O 1.62 0.92 -2.88; O -2.37 2.42 0.72"}, "cell's_gap_eV": {"r²SCAN": 1.59, "HSE06": 2.47, "DD-PBE0": 3.13, "HISS": 3.3, "HSE06, relaxed": 2.56}, "calculated_static_permittivity_in_the_correction": 17.0, "charges": [{"charge": "+1", "starting_structures": "28", "hydrogen_is": "H on metal", "hydrogen": [{"nearest_O_Å": 2.475, "its_metals": "In at 1.80 Å (4 O), In at 2.11 Å (5 O), In at 2.26 Å (5 O)", "Bader_charge_e": -0.47}], "from_the_chosen_site_Å": 0.25, "film's_change": {"furthest_move": "In by 0.87 Å", "move_over_0.5_Å": "1 In and 1 O", "bonds_broken": "2 In–O", "bonds_made": "2 In–O"}, "atoms_within_3.5_Å_xyz": "H 0.00 0.00 0.00; In -0.23 1.74 0.42; In -1.84 -0.91 -0.50; In 1.02 -2.01 0.00; O -0.37 -1.77 -1.69; O -2.10 -0.63 1.64; O 0.39 1.73 2.36; O 2.79 -0.98 -0.25; O -0.79 -2.71 0.97; O 1.85 2.44 0.10; O -2.62 0.77 -1.47; In -0.50 -1.50 2.79; O 1.66 0.81 -2.67; O 1.57 -1.94 2.15; O -0.54 3.03 -1.20; O -2.32 2.27 0.96; In 3.20 1.11 -0.84", "H's_wavenumbers_cm⁻¹": [1600, 821, 577], "formation_energy_eV": {"r²SCAN": 2.56, "HSE06": 2.48, "DD-PBE0": 2.78, "HISS": 3.04, "HSE06, relaxed": 2.51}, "of_which_the_images'_correction_in_r²SCAN_eV": 0.05, "to_add_for_a_free_energy_eV": {"for its H, against 0.05 bar of H₂": {"100 °C": 0.3}, "note": "Those two gases can't be in equilibrium together. In H₂, water sets a far lower potential for O, which wasn't calculated."}}, {"charge": "0", "starting_structures": "5, of which 4 gave electrons to the conduction band", "hydrogen_is": "H on metal", "hydrogen": [{"nearest_O_Å": 2.481, "its_metals": "In at 1.81 Å (4 O), In at 2.06 Å (5 O)", "Bader_charge_e": -0.48}], "trapped_electrons": {"of_the_highest_filled_level": "In with 4 O has 22% (and gains 0.43 e), In with 5 O has 14% (and gains 0.22 e)", "closest_of_those_metals": "In–In at 3.76 Å, against 3.80 in the perfect film"}, "from_the_chosen_site_Å": 0.25, "film's_change": {"furthest_move": "O by 2.79 Å", "move_over_0.5_Å": "5 O and 2 In", "bonds_broken": "4 In–O and 1 La–O", "bonds_made": "8 In–O and 1 La–O"}, "trapped_electrons'_Kohn–Sham_level_eV": {"r²SCAN": -0.04, "HSE06": -0.42, "DD-PBE0": -1.05, "HISS": -0.85, "HSE06, relaxed": -0.52}, "formation_energy_eV": {"r²SCAN": 4.95, "HSE06": 5.09, "DD-PBE0": 5.08, "HISS": 5.75, "HSE06, relaxed": 5.09}}, {"charge": "−1", "starting_structures": "102, of which 68 gave electrons to the conduction band, 4 went to another place or bonding and 4 trapped their charge elsewhere in the film", "hydrogen_is": "H on metal", "hydrogen": [{"nearest_O_Å": 2.481, "its_metals": "In at 1.82 Å (4 O), In at 2.08 Å (5 O)", "Bader_charge_e": -0.48}], "trapped_electrons": {"of_the_highest_filled_level": "In with 4 O has 20% (and gains 0.61 e), In with 4 O has 18% (and gains 0.60 e)", "closest_of_those_metals": "In–In at 2.95 Å, against 3.80 in the perfect film"}, "from_the_chosen_site_Å": 0.22, "film's_change": {"furthest_move": "O by 2.68 Å", "move_over_0.5_Å": "5 O and 4 In", "bonds_broken": "7 In–O and 1 La–O", "bonds_made": "9 In–O and 2 La–O"}, "atoms_within_3.5_Å_xyz": "H 0.00 0.00 0.00; In -0.04 1.79 0.32; In 0.92 -1.86 -0.01; O -0.37 -1.69 -1.78; In -2.16 -0.70 -1.45; O 0.58 1.65 2.27; O 2.87 -0.95 -0.27; O -1.82 1.37 -2.05; In -0.68 -1.34 2.76; O -2.08 2.10 1.06; O -0.66 -2.89 1.11; O 1.58 -1.73 2.14; O 1.63 0.90 -2.66; O 2.05 2.53 0.11; In -2.99 0.19 1.72; O -0.27 3.32 -1.07", "H's_wavenumbers_cm⁻¹": [1556, 634, 541], "trapped_electrons'_Kohn–Sham_level_eV": {"r²SCAN": -0.63, "HSE06": -1.18, "DD-PBE0": -1.81, "HISS": -1.69, "HSE06, relaxed": -1.26}, "formation_energy_eV": {"r²SCAN": 4.89, "HSE06": 4.78, "DD-PBE0": 4.47, "HISS": 5.15, "HSE06, relaxed": 4.75}, "of_which_the_images'_correction_in_r²SCAN_eV": 0.05, "to_add_for_a_free_energy_eV": {"note": "Those two gases can't be in equilibrium together. In H₂, water sets a far lower potential for O, which wasn't calculated."}}], "level_(+1/−1)_from_the_conduction_edge_eV": {"r²SCAN": 1.16, "HSE06": 1.15, "DD-PBE0": 0.84, "HISS": 1.06, "HSE06, relaxed": 1.12}, "stable_charge_at_the_conduction_edge,_before_any_hop": {"r²SCAN": "+1", "HSE06": "+1", "DD-PBE0": "+1", "HISS": "+1", "HSE06, relaxed": "+1"}, "those_methods_agree_on_it": true, "formation_energy_of_this_site's_vacancy_with_no_H,_before_any_settling_elsewhere,_by_charge_eV": {"+2": {"r²SCAN": 2.63, "HSE06": 2.68, "DD-PBE0": 3.29, "HISS": 3.69, "HSE06, relaxed": 2.73}, "0": {"r²SCAN": 2.97, "HSE06": 2.73, "DD-PBE0": 2.74, "HISS": 3.18, "HSE06, relaxed": 2.72}}, "energy_of_filling_it_from_H₂,_for_each_H,_with_electrons_at_the_conduction_edge_eV": {"from charge 0 to +1": {"r²SCAN": -0.41, "HSE06": -0.25, "DD-PBE0": 0.05, "HISS": -0.14, "HSE06, relaxed": -0.21}, "from charge +2 to +1": {"r²SCAN": -0.07, "HSE06": -0.2, "DD-PBE0": -0.5, "HISS": -0.65, "HSE06, relaxed": -0.22}}, "notes": ["At charge 0, in r²SCAN, HSE06 and relaxed HSE06, the highest filled level lies over the conduction edge or within 0.6 eV of it, so in a larger cell the band may take its electrons.", "At charge −1, a start whose charge was trapped further off, and so doesn't count as this defect's, lay 0.3 eV lower in the search.", "At charge −1, a start in which the vacancy or its H went to another place or bonding lay 0.3 eV lower in the search.", "At charge −1, the film doesn't go back once the defect is undone, but in r²SCAN stays 0.57 eV over where it began."], "note_on_the_runs": "A run of rough relaxations has up to four, with the time of all and the steps of the longest.", "run_times": ["rough r²SCAN relaxations of a search, in our DFT code, 51 runs (150 atoms): 53 to 2,383 s each on 4 vCPUs (AMD EPYC, AMD EPYC 9755, Intel Xeon).", "relaxations with a learned potential, and not DFT, 2 runs (150 atoms): 6 to 8 s each on one shared H100.", "r²SCAN relaxation and single point, in our DFT code, 7 runs (150 atoms): 207 to 284 s each on 8 vCPUs (AMD EPYC, AMD EPYC 9755).", "single points in HSE06, DD-PBE0, HISS, with the search for lower states, in our DFT code, 5 runs (150 atoms): 37 to 140 s each on one H100.", "HSE06 relaxation and single point, in our DFT code, 5 runs (150 atoms): 22 to 64 s each on one H100.", "r²SCAN force constants by finite differences, in our DFT code, 3 runs (150 atoms): 156 to 240 s each on 8 vCPUs (AMD EPYC, AMD EPYC 9755).", "the molecule O₂ in each method, in our DFT code (2 atoms): 634 s on 8 vCPUs (Intel Xeon).", "the molecule H₂ in each method, in our DFT code (2 atoms): 108 s on 8 vCPUs (AMD EPYC 9755).", "single points in r²SCAN, HSE06, DD-PBE0, HISS, with the search for lower states, in our DFT code (150 atoms): 109 s on one H100.", "single points in HSE06, with the search for lower states, in our DFT code (150 atoms): 38 s on one H100."]}